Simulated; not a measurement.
{"material": "amorphous Al₄₂Zn₂₈Si₂₄P₆ oxide", "family": "silicate glasses and oxynitrides", "design": {"base": "Al", "second": "P", "second_percent": 6, "third": "Si", "third_percent": 24, "fourth": "Zn", "fourth_percent": 28, "nitrogen": 0}, "nominal_atomic_percent": {"Al": 16.54, "O": 60.63, "P": 2.36, "Si": 9.45, "Zn": 11.02}, "method": "One cell of this glass, which learned potentials quenched from the melt and DFT then relaxed. One cell's values scatter about the glass's. Springs kept the hot anions from pairing. So fast a quench leaves more disorder than a real glass has, and the composition may really crystallise or unmix. VASP then calculated the cells in r²SCAN+rVV10 at one k-point, without spin. A cell counts as relaxed if no force is over 0.15 eV/Å. A learned potential proposes how the ions follow a strain or a field, and directions in which it slides are pinned. That can leave one cell's modulus a fifth too high. The moduli are Voigt's averages, an upper bound. Neighbours are counted within 1.32 times the cation's usual distance to its three nearest anions, and their means are over the cations. The mean bond length averages each kind of bond's median. The formation energy is from the elements' crystals and molecules, whose runs had their own cutoff and k-meshes, with no correction. The electrons' responses are plain r²SCAN's. The spectrum is of independent electrons on a finer mesh, with the empty bands raised by HSE06's shift. Tauc's line is fitted where α is 30,000 to 200,000 per cm, and no gap is given where it ends well below the cells' lowest transitions. The index is at 633 nm, from ε∞ in a finite field, with that spectrum's dispersion.", "check_against_measurements": {"summary": "Against measurements on dense films and bulk glasses of oxides and oxynitrides, this method's mean error, and its root-mean-square error in a change, were: density 1% low and 5% (45 cases); Young's modulus 18% low and 21% (29 cases); index 1% high and 3% (34 cases); dielectric constant κ 3% low and 37% (76 cases); Tauc gap 13% low and 23% (31 cases, and 1 with no value). Over amorphous materials of all sorts, they were 1% high and 2% for 50 bond lengths, and 1% high and 13% for 53 coordination numbers. No formation energy or thermal conductivity was compared.", "properties": {"density": {"bar": "met", "least_change_taken_as_resolved": "12%"}, "Young's modulus": {"bar": "missed, with an error in a change of 21% (23% among films), against a bar of 11% and 64% for predicting no change", "least_change_taken_as_resolved": "26%"}, "refractive index": {"bar": "missed, with an error in a change of 4.1% among films, against a bar of 3.5% and 19% for predicting no change", "least_change_taken_as_resolved": "7%"}, "dielectric constant κ": {"bar": "missed, with an error in a change of 37% (45% among films), against a bar of 15% and 90% for predicting no change", "least_change_taken_as_resolved": "57%"}, "Tauc gap": {"bar": "missed, with an error in a change of 23%, against a bar of 9% and 39% for predicting no change", "least_change_taken_as_resolved": "26%"}, "mean bond length": {"bar": "missed, with an error in a change of 2.7% among films, against a bar of 2% and 22% for predicting no change", "least_change_taken_as_resolved": "4%"}, "mean coordination number": {"bar": "missed, with an error in a change of 13% (15% among films), against a bar of 10% and 69% for predicting no change", "least_change_taken_as_resolved": "17%"}}}, "atoms_in_the_cell": {"Al": 16, "O": 58, "P": 2, "Si": 9, "Zn": 11}, "density_g_per_cm3": 3.566, "youngs_modulus_gpa": 101.081, "mean_coordination": 4.421, "mean_bond_length_angstrom": 1.827, "formation_energy_ev_per_atom": -2.704, "bulk_modulus_gpa": 87.24, "shear_modulus_gpa": 38.672, "failures": [], "structure_from_the_learned_potential": {"cubic_cell_side_angstrom": 10.375, "positions_angstrom": {"Al": [[9.739, 1.435, 8.859], [7.306, 4.05, 4.899], [9.346, 9.049, 4.808], [6.191, 8.438, 8.149], [8.637, 1.619, 5.651], [9.33, 5.38, 10.057], [1.667, 4.565, 10.375], [7.007, 1.654, 0.541], [8.448, 4.122, 7.503], [0.628, 8.362, 10.363], [0.576, 3.039, 6.735], [5.901, 8.847, 1.884], [5.28, 4.731, 6.645], [5.491, 1.884, 5.089], [3.772, 9.771, 10.126], [2.763, 4.589, 7.585]], "O": [[4.386, 8.573, 1.016], [2.152, 5.622, 1.393], [2.824, 3.259, 10.169], [1.441, 8.073, 1.897], [9.067, 8.455, 6.448], [0.788, 1.327, 2.2], [5.441, 3.776, 5.136], [3.342, 0.854, 9.082], [10.114, 0.019, 7.903], [2.129, 2.759, 7.71], [9.907, 9.41, 0.828], [3.161, 2.74, 2.392], [6.759, 0.002, 1.459], [10.267, 5.903, 2.967], [4.76, 9.27, 8.612], [8.542, 0.165, 4.543], [8.87, 3.499, 5.843], [8.592, 1.246, 10.116], [4.44, 4.242, 8.118], [10.324, 8.035, 8.685], [6.371, 6.833, 8.799], [3.847, 0.614, 1.265], [2.399, 6.506, 4.182], [7.023, 5.191, 6.406], [5.209, 0.087, 5.441], [5.107, 1.524, 3.298], [9.617, 6.125, 5.385], [2.304, 10.344, 6.59], [1.876, 5.443, 8.872], [7.72, 5.359, 0.226], [1.829, 7.451, 6.666], [7.824, 9.073, 8.682], [1.317, 4.6, 6.386], [0.878, 1.552, 9.763], [8.8, 7.759, 3.71], [10.363, 6.676, 0.46], [9.802, 3.005, 8.06], [7.923, 5.314, 3.726], [0.934, 3.436, 3.648], [5.343, 1.938, 6.947], [6.905, 7.758, 0.891], [2.353, 1.233, 4.32], [9.189, 5.579, 8.248], [7.065, 3.454, 8.322], [0.002, 4.097, 0.319], [5.123, 5.683, 0.454], [0.647, 9.585, 4.522], [6.133, 1.308, 9.387], [2.217, 8.871, 9.764], [3.982, 8.214, 5.343], [7.88, 1.224, 7.22], [5.356, 2.634, 1.083], [7.219, 2.225, 4.662], [5.953, 8.653, 3.616], [0.217, 1.541, 5.787], [3.77, 5.736, 6.364], [7.976, 2.403, 1.867], [6.354, 8.238, 6.35]], "P": [[9.096, 6.262, 3.972], [4.376, 1.834, 1.991]], "Si": [[0.889, 6.576, 1.855], [6.611, 1.926, 7.991], [2.978, 6.994, 5.595], [1.77, 2.21, 3.133], [9.278, 9.05, 7.948], [2.285, 2.036, 9.204], [1.397, 0.424, 5.356], [6.537, 6.415, 0.0], [5.425, 8.899, 5.113]], "Zn": [[0.527, 6.261, 7.523], [1.869, 8.979, 7.874], [7.55, 1.0, 3.083], [7.913, 6.848, 6.575], [8.126, 9.507, 0.271], [4.19, 0.347, 7.307], [4.811, 3.904, 9.973], [3.686, 6.835, 1.037], [0.638, 9.812, 2.387], [9.774, 2.344, 1.146], [1.483, 4.952, 4.474]]}}, "structure_relaxed_by_dft": {"cubic_cell_side_angstrom": 10.368, "positions_angstrom": {"Al": [[9.729, 1.438, 8.864], [7.301, 4.04, 4.885], [9.348, 9.034, 4.81], [6.186, 8.432, 8.144], [8.633, 1.612, 5.653], [9.335, 5.376, 10.044], [1.675, 4.558, 0.004], [6.997, 1.648, 0.55], [8.428, 4.116, 7.498], [0.63, 8.361, 10.359], [0.558, 3.046, 6.732], [5.902, 8.842, 1.888], [5.267, 4.725, 6.623], [5.489, 1.88, 5.072], [3.769, 9.77, 10.127], [2.758, 4.584, 7.574]], "O": [[4.385, 8.575, 1.022], [2.158, 5.611, 1.396], [2.832, 3.257, 10.156], [1.45, 8.066, 1.894], [9.07, 8.439, 6.447], [0.793, 1.322, 2.197], [5.434, 3.768, 5.119], [3.335, 0.847, 9.072], [10.105, 0.028, 7.9], [2.119, 2.757, 7.7], [9.9, 9.405, 0.836], [3.154, 2.744, 2.377], [6.754, 0.004, 1.47], [10.249, 5.905, 2.958], [4.752, 9.255, 8.613], [8.544, 0.158, 4.555], [8.867, 3.489, 5.841], [8.577, 1.248, 10.112], [4.435, 4.24, 8.099], [10.318, 8.031, 8.686], [6.381, 6.823, 8.782], [3.851, 0.625, 1.253], [2.379, 6.51, 4.165], [7.02, 5.166, 6.403], [5.222, 0.086, 5.431], [5.089, 1.525, 3.293], [9.612, 6.111, 5.371], [2.313, 10.338, 6.586], [1.876, 5.437, 8.868], [7.725, 5.357, 0.225], [1.825, 7.451, 6.655], [7.815, 9.065, 8.672], [1.308, 4.601, 6.387], [0.873, 1.558, 9.763], [8.794, 7.754, 3.709], [10.367, 6.668, 0.454], [9.785, 3.005, 8.063], [7.911, 5.315, 3.721], [0.915, 3.449, 3.617], [5.339, 1.943, 6.938], [6.901, 7.759, 0.881], [2.35, 1.26, 4.327], [9.173, 5.578, 8.234], [7.059, 3.446, 8.343], [0.008, 4.095, 0.317], [5.117, 5.688, 0.447], [0.653, 9.581, 4.521], [6.115, 1.299, 9.392], [2.218, 8.865, 9.769], [3.984, 8.208, 5.344], [7.864, 1.221, 7.215], [5.357, 2.641, 1.09], [7.219, 2.216, 4.659], [5.959, 8.619, 3.615], [0.213, 1.544, 5.786], [3.759, 5.726, 6.338], [7.967, 2.409, 1.874], [6.356, 8.229, 6.351]], "P": [[9.083, 6.259, 3.965], [4.372, 1.841, 1.986]], "Si": [[0.896, 6.567, 1.856], [6.599, 1.921, 7.997], [2.97, 6.993, 5.577], [1.766, 2.22, 3.125], [9.274, 9.046, 7.945], [2.283, 2.033, 9.195], [1.4, 0.43, 5.356], [6.537, 6.409, 10.364], [5.431, 8.887, 5.11]], "Zn": [[0.529, 6.265, 7.523], [1.899, 8.968, 7.872], [7.579, 0.991, 3.084], [7.905, 6.831, 6.607], [8.121, 9.492, 0.272], [4.188, 0.353, 7.298], [4.823, 3.902, 9.956], [3.679, 6.838, 1.05], [0.647, 9.801, 2.388], [9.769, 2.356, 1.156], [1.428, 4.965, 4.478]]}}, "run_times": ["melt and quench on the learned potential PET-MAD-S 1.6 (with VASP's single points, to correct its pressure), 6 runs (96 to 102 atoms): 7,246 to 8,107 s each on 4 vCPUs (AMD EPYC).", "r²SCAN+rVV10 relaxation in VASP, 6 runs (96 to 102 atoms): 468 to 2,873 s each on 16 vCPUs (AMD EPYC, Intel Xeon).", "r²SCAN response to a field in VASP, 4 runs (96 to 102 atoms): 1,093 to 1,558 s each on 16 vCPUs (AMD EPYC).", "r²SCAN+rVV10 force constants in VASP, 4 runs (96 to 102 atoms): 1,209 to 1,529 s each on 16 vCPUs (AMD EPYC, Intel Xeon).", "r²SCAN+rVV10 elastic constants in VASP, 5 runs (96 to 102 atoms): 1,695 to 2,352 s each on 16 vCPUs (AMD EPYC).", "HSE06 levels in VASP, 4 runs (96 to 102 atoms): 158 to 219 s each on 16 vCPUs (AMD EPYC).", "r²SCAN optical spectrum in VASP, 4 runs (96 to 102 atoms): 423 to 672 s each on 16 vCPUs (AMD EPYC, Intel Xeon).", "r²SCAN+rVV10 elastic constants in VASP, with no result: 1,699 s on 16 vCPUs (Intel Xeon)."]}